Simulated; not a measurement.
{"material": "amorphous Ni₅₀W₂₄Ta₁₄B₁₂", "nominal_atomic_percent": {"B": 12.0, "Ni": 50.0, "Ta": 14.0, "W": 24.0}, "how_its_cells_were_made": "The learned potential PET-MAD-S 1.6 cooled 6 melts of about 100 atoms (starting temperature 4400 to 4500 K) at 120 K/ps, with its pressure corrected to DFT's, to 45% of their starting temperature, and then to 300 K in a few ps. VASP, in r²SCAN at one k-point, without spin, then relaxed each glass's atoms and volume at 0 K. So fast a quench leaves more disorder than a real glass has, and the composition may really crystallise or unmix.", "cells": 5, "density": {"method": "The volume that VASP's r²SCAN gave after the learned potential's quench.", "known_error": "Against 31 measured amorphous metals it was 3% high on average, and its root-mean-square error in a change was 9%.", "g_per_cm3": 13.4}, "resistivity": {"method": "Calculated by the Kubo–Greenwood formula, in r²SCAN without spin, by our plane-wave PAW DFT code, at 500 eV on a shifted 3×3×3 mesh. The formula's delta function is broadened to a half-width of 0.1 eV at 1/e of its height. The cells' conductivities are averaged over the axes and then over the cells. The structure is VASP's relaxed one, with no thermal motion, so the temperature enters only by the Fermi function. Spin–orbit coupling, localisation beyond the cell, and a real sample's impurities, voids and surfaces are left out.", "known_error": "It narrowly missed our bar on 93 measured amorphous metals with under 40% of Mn, Fe and Co. It was about 10% low on average, and the root-mean-square error of the logarithm was 26% (32% among films), against 53% for one constant. By a split made afterwards, the 71 that are based on transition metals give 21% against 28%, with 83% of clearly different pairs in the right order, where our bar is 85%. All ten that measure over 300 µΩ cm came out at 0.4 to 0.7 of that. Only one of the 93 held nitrogen, and none was a boride or phosphide of an early transition metal.", "numerical_tests": "In tests on other cells, a 4×4×4 mesh moved seven resistivities by −2 to +7%. In PBEsol, 200 atoms moved three glasses' by about 1%, and raised a better conductor's by 19%. Our own sum on VASP's matrix elements agreed within 3% in three cells, in r²SCAN and PBEsol.", "cautions": ["Some of these results are doubtful; see the notes after them."], "at_300_k_microohm_cm": 157.0, "its_standard_error_over_the_cells": 3.0, "by_cell_microohm_cm": {"1": 164.0, "2": 156.0, "3": 149.0, "4": 155.0, "5": 162.0}, "at_other_broadenings_microohm_cm": {"0.05 eV": 161.0, "0.2 eV": 153.0, "0.4 eV": 149.0}, "notes_on_the_results": {"cautions": ["In cell 4, the program found no broadening at which the conductivity is level at 300 K.", "Among the checked alloys that were calculated at 100 to 200 µΩ cm, one constant did as well as this method (22%), so a small difference from another such alloy may not be real."]}}, "thermal_conductivity": {"method": "The electrons' part is from the same Kubo–Greenwood sums, in r²SCAN without spin, by our plane-wave PAW DFT code. The vibrations' part is by the harmonic theory of Allen and Feldman, in r²SCAN without spin, by our plane-wave PAW DFT code. That relaxed the atoms of cells 1 and 2 again, and found the force constants by perturbation theory, at 500 eV and Γ with the levels smeared by 0.2 eV. They were interpolated to 4×4×4 wavevectors, and the theory's delta function was given a standard deviation of 0.59 meV. The structure is frozen at every temperature. Anharmonicity and the long free paths of sound waves are left out.", "known_error": "It failed our check on 17 totals from laboratories, with a root-mean-square error of the logarithm of 44%, against 42% for a guess from one resistivity for all. Without one paper's three Fe–Sn films, whose values are indirect, those are 27 and 39%. By a split made afterwards, the seven non-magnetic ones, all bulk glasses of Zr or Pd, give 9 and 15%, but are too few to judge by. The electrons' part has the resistivity's error. In five non-magnetic glasses the vibrations' part was 0.4 to 0.8 of what the measured total leaves after the Wiedemann–Franz law. Only room temperature was compared.", "total_at_300_k_w_per_m_k": 5.26, "electrons_part_at_300_k_w_per_m_k": 4.71, "their_lorenz_number_v2_per_k2": 2.46e-08, "vibrations_part_at_300_k_w_per_m_k": 0.55, "total_by_temperature_w_per_m_k": {"100 K": 1.99, "150 K": 2.84, "200 K": 3.66, "250 K": 4.46, "300 K": 5.26, "400 K": 6.85, "500 K": 8.46, "600 K": 10.1}}, "thermopower": {"method": "The same Kubo–Greenwood sums, in r²SCAN without spin, by our plane-wave PAW DFT code.", "known_error": "It isn't converged in the mesh or the broadening, and halving or doubling that flipped its sign in about a third of 270 alloys. In three papers' nine glasses, eight of them based on Ca or Ga, its sign was right, and its root-mean-square error was 4 µV/K, against 6 for guessing zero. It didn't follow their changes with composition.", "at_300_k_microvolt_per_k": 0.8, "its_standard_error_over_the_cells": 2.0, "at_other_broadenings_microvolt_per_k": {"0.05 eV": 1.9, "0.2 eV": 1.0}}, "density_of_states": {"method": "Our sums over the same levels, in r²SCAN without spin, by our plane-wave PAW DFT code, each broadened by exp(−x²/s²) with s = 0.15 eV, and counting both spins.", "known_error": "It wasn't checked against measurements. A measured Sommerfeld coefficient is larger than the bare one, by the electrons' coupling to vibrations and spins.", "at_the_fermi_level_per_ev_and_atom": 0.72, "bare_sommerfeld_coefficient_mj_per_k2_and_mole_of_atoms": 1.7, "by_depth_below_the_fermi_level_per_ev_and_atom": {"0.5 eV": 0.92, "1 eV": 1.23, "1.5 eV": 1.54, "2 eV": 1.6, "2.5 eV": 1.63, "3 eV": 1.66, "3.5 eV": 1.49, "4 eV": 1.13, "4.5 eV": 0.8, "5 eV": 0.64, "5.5 eV": 0.48, "6 eV": 0.35, "6.5 eV": 0.28, "7 eV": 0.19, "7.5 eV": 0.13, "8 eV": 0.08}}, "thermodynamics": {"method": "Our harmonic sums over the modes of cells 1 and 2, in r²SCAN without spin, by our plane-wave PAW DFT code, at constant volume and with no part for electrons or spins.", "known_error": "They weren't checked against measurements. They leave out anharmonicity, expansion, the glass transition and the configurational entropy.", "heat_capacity_j_per_g_k": {"100 K": 0.139, "150 K": 0.18, "200 K": 0.202, "250 K": 0.216, "300 K": 0.224, "400 K": 0.234, "500 K": 0.239, "600 K": 0.242}, "vibrational_entropy_at_300_k_j_per_k_and_mole_of_atoms": 30.9, "zero_point_energy_mev_per_atom": 39.2}, "notes_on_the_results": {"remarks": ["One melt gave no relaxation. The relaxation stalled."]}, "run_times": ["r²SCAN ground state and Kubo–Greenwood sums in our DFT code, 5 runs (100 atoms): 208 to 259 s each on 16 vCPUs (AMD EPYC).", "r²SCAN relaxation, perturbation theory and Allen–Feldman sums in our DFT code, 2 runs (100 atoms): 706 to 735 s each on 16 vCPUs (AMD EPYC)."]}